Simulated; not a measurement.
{"formula": "Cs8Au5H", "space_group": "I-4", "property": "orbital make-up of the electronic states", "method": {"name": "r²SCAN, with Löwdin's projections of the states", "program": "our DFT code", "known_error": "In our tests on 61 crystals, our DFT code and VASP agreed within 0.05 eV on a centre and 1 point on a share nine times in ten, but another choice of orbitals often changes a share by 10 to 60% of itself, and typically moves a centre by 0.1 eV, or by 0.3 for an early metal's d and 0.7 for a metal's p."}, "notes": ["Our DFT code projects the states on free atoms' orbitals, made orthogonal by Löwdin's method, and our own script averages over energy, so counts and shares are approximate.", "A shell's centre is the mean energy of the middle 80% of its filled states, over all its element's atoms, and its marks are the means around their 10% and 90% points. Its count includes its share of the bonds, so a formally empty shell has one too.", "Energies are from the Fermi level, and states are counted down to −12 eV, or −17 for Cs 5p. A shell may have gaps between its marks, so its centre is a mean and needn't be a level. Weight in a distant band can pull a mark far out, and the centre too.", "Densities of states are of both spins, and are converged to about 5%, except beside narrow peaks and in dips. Those at the Fermi level are averaged over about 0.1 eV, so beside a steep edge they take in its tail.", "The empty d shell of Cs isn't projected on, though those of Ca, Sr and Ba are. So the other atoms' figures take in part of that weight, and can read up to about a fifth higher than they would beside one of those three.", "These states are calculated without spin–orbit coupling, which would split Au 5d and Cs 5p."], "caution": "Some of these results are doubtful; see the notes after them.", "structure": {"cell": {"a": 10.643, "c": 10.83}, "sites": [["Cs", "8g", 0.066, 0.1929, 0.2972], ["Cs", "8g", 0.0765, 0.3239, 0.9441], ["Au", "2a", 0, 0, 0], ["Au", "8g", 0.1247, 0.2509, 0.6213], ["H", "2c", 0, 0.5, 0.25]], "relaxed_in": "r²SCAN", "starting_structure": "a calculated one from the Alexandria database"}, "values": {"filled_shells": {"Cs 5p": {"electrons_per_atom": 6.0, "centre_eV": -10.85, "lower_mark_eV": -11.2, "upper_mark_eV": -10.6}, "Au 5d": {"electrons_per_atom": 9.9, "centre_eV": -4.32, "lower_mark_eV": -4.4, "upper_mark_eV": -4.2}, "H 1s": {"electrons_per_atom": 1.6, "centre_eV": -2.76, "lower_mark_eV": -2.8, "upper_mark_eV": -2.7}}, "states_at_the_fermi_level_per_eV_per_atom": 0.95, "mean_states_per_eV_per_atom_in_ranges_from_the_fermi_level": {"−1.5 to 0 eV": 0.1, "−0.3 to 0 eV": 0.5, "0 to 0.3 eV": 0.81, "0 to 1.5 eV": 0.85}, "shares_at_the_fermi_level_percent": {"H 1s": 1, "the rest": 99}, "states_at_the_fermi_level_per_eV_per_atom_of_its_element": {"Au 5d": 0.011, "H 1s": 0.13}}, "ground_state": {"method": "r²SCAN", "program": "our DFT code", "energy_above_hull_meV_per_atom": 35, "magnetic_order": "none"}, "notes_on_the_results": {"notes": ["Within 1.5 eV of the Fermi level the density of states, per eV and atom and averaged over about 0.1 eV, is highest (1.37) at +1.15 eV. Unaveraged, it is under 0.002, as in a gap or a very light band, from about −2.69 to −0.19 eV.", "The rest of the states lies in shells that aren't named, such as most elements' outer s, or in no orbital, as between the atoms. At the Fermi level it is so large that the named shells are a poor description. Most metals' empty p shells aren't projected on, so their neighbours' counts and shares take in part of that weight.", "The remaining notes are on the crystal's structure and ground state.", "The ground state's Fermi level lies about 0.2 eV above a gap of about 2.5 eV, with 2 electrons between them for every 14 atoms."]}, "run_times": {"this_property": ["Our DFT code, r²SCAN single point with density of states (14 atoms, 5×5×5 k-mesh, 9×9×9 k-mesh for the density of states): 1.9 min on 16 vCPUs (AMD EPYC)."]}}